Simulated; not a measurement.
{"what": "the N 1s, Zr 3d, Ti 2p and O 1s XPS lines at a defect", "defect": "interstitial N", "place": "1.4 Å from the electrode's outer plane at interface 2", "stack": "orthorhombic Hf₀.₅Zr₀.₅O₂ between TiN(111) electrodes with 5.6 more O per nm²", "series": ["XPS lines: Interstitial N, in a stack of orthorhombic Hf₀.₅Zr₀.₅O₂ between TiN(111) electrodes with 5.6 more O per nm², by its depth", "XPS lines: Interstitials at interface 2, in a stack of orthorhombic Hf₀.₅Zr₀.₅O₂ between TiN(111) electrodes with 5.6 more O per nm², by the element", "XPS lines: Interstitial N at the interface, for orthorhombic Hf₀.₅Zr₀.₅O₂ between electrodes, by the electrode"], "model": "The clean cell has 374 atoms and an area of 160 Å², with sides of 15.2 and 10.5 Å. It repeats the electrode and the oxide with no vacuum, so it's a shorted capacitor with two interfaces, whose outer planes of metal are 18.1 Å apart. The electrode is 7 atomic planes of rock-salt TiN(111), ending in Ti. It's strained by +1.6% and +1.3% in the plane, to fit the oxide, which has r²SCAN's lattice. The oxide has 9 O atoms beyond its formula for each interface. Its interior is polarised across the layers, from interface 2 towards interface 1, and its planes of Hf and Zr alternate. From interface 1 to 2, its planes of 12 cations have 20, 24, 25, 24, 24, 24 and 21 O atoms before, between and after them. The oxide's first layer at interface 1 is polarised the other way, which makes a head-to-head wall about 5 Å in, with an extra O atom. The learned potential PET-MAD annealed its faces from 2200 K, with springs that kept the electrode whole and the layers from mixing. r²SCAN took the lowest of 3 such stacks, tried 14 local disturbances on it (none of the last round lowered it by over 0.06 eV), and relaxed its atoms and period. It is one model, and a real interface has many structures. The Zr atoms at the head-to-head wall can trap electrons, which then count in the charge state of a defect beside them.", "method": "XPS binding energies by ΔSCF in VASP 6.6.1, with plane waves to 420 eV and PAW potentials, in the meta-GGA r²SCAN, the meta-GGA LAK and the GGA PBEsol, each self-consistent. A binding energy is the total energy with one core electron taken from one atom, less the ground state's, with the atoms held. The valence electrons relax about the hole. The hole is spherical and has no spin, and the other core electrons are frozen, so there are no multiplets, spin–orbit splittings, satellites or widths. The structures were relaxed beforehand in our DFT code's r²SCAN. The runs have the one k-point (¼, ¼, 0), 0.2 eV of Gaussian smearing and no spin. The electron goes to the Fermi level, so the cell stays neutral. The hole's periodic images are removed by this study's own model of a Gaussian charge between grounded plates, with the oxide's calculated optical permittivity. The metal's electrons screen the hole, partly on its own atom, whose gain is counted in the bands within about 1 eV of the Fermi level. Holes are made only in the metal and within about 5.5 Å of it, since in so small a cell a further one and its images can pull the oxide's conduction band down to the Fermi level. The defect has the lowest form that a search found near its site, from starts that were built by rule or proposed by learned potentials. It's named as it was built, and its bonds show what it became. Only a few of the added and near atoms have a hole. Most near ones were picked for a bond to an added atom or for the largest change of their potential in our DFT code, so they aren't typical. The Fermi level sets its charge. Its own images are removed by that model too, with the static permittivity and a charge that is fitted to the far atoms' levels. The PAW files are Hf_sv_GW, N, O, Ti_sv and Zr_sv. Where mixing didn't settle, a run went on by direct minimisation, and any error from FEXCP is that first try's.", "known_errors": "Against measurements, this study's HSE06 values (r²SCAN's at metals) were off on average by 0.32 eV (28.4%) in 55 shifts of atoms at interfaces or defects (with the right sign in 50 of the 51 of 0.3 eV or more), 0.33 eV (12.1%) in 16 shifts between layers (with the right sign in 16 of the 16 of 0.3 eV or more) and 0.42 eV (42% of a typical shift of 1 eV) in 38 lines counted from another element's or from a metal's Fermi level. Our marks are 25% with nine right signs in ten for each of the first two groups, and 0.5 eV for the third. By those, the first misses. Without GeO₂'s values, whose miss led us to change Ge's PAW file, the first group was 0.29 eV (26.6%) off, and the first misses. 49 more measured values have no calculated one. A measured peak's assignment to a bonding is itself often inferred, and some were measured on another shell, as Ga's and Ge's 3d. Of the shifts in the first two groups, O's 12 were 0.50 eV (32.1%) off. As a test of the frozen core, HSE06's shifts between gas molecules were set against all-electron ΔSCF in PySCF: N 1s was, on average over 5 shifts, 0.07 eV (2%) off; Zr 3d was, in one shift, 0.09 eV (4%) too large; Ti 2p was, in one shift, 0.29 eV (7%) too large; O 1s was, on average over 15 shifts, 0.02 eV (1%) off. The oxide's binding energies include this model's interface dipole, and are probably too high: against 18 measurements, such stacks' barriers for electrons in our DFT code's HSE06 were 0.8 eV off on average (25%) with oxidised interfaces and 1.3 eV (42%) with stoichiometric ones, mostly too low. In r²SCAN, in two stacks on Ru, a 4 × 4 mesh of k-points lowered the metal's line by 0.12 to 0.13 eV, which can be most of a metal atom's shift, and six of the oxide's by up to 0.06 eV (6% of a shift of 1 eV). In four stacks, twice the area moved eight of the oxide's lines by −0.07 to +0.12 eV. It raised most those whose hole draws part of an electron into the oxide, as happens where the barrier is low. ", "notes": ["With the defect, O345 lies 2.3 Å from its own site in the clean stack; the added N375 has taken the site of O345; 8 bonds beyond the defect's own atoms have formed or broken, so the changes include a rearrangement of the stack.", "The oxide's first layer at interface 1 is polarised the other way, which makes a head-to-head wall about 5 Å in, with an extra O atom. The Zr atoms at the head-to-head wall can trap electrons, which then count in the charge state of a defect beside them.", "No value is given where the hole and its periodic images pull an empty level of the oxide down to the Fermi level, and so draw electrons from the metal, which sudden photoemission need not do. That is so in r²SCAN, LAK and PBEsol for Zr199 in the clean stack, Zr193 in the clean stack, Zr194 in the clean stack, O186 in the clean stack and O174 in the clean stack, and in r²SCAN for Zr334 in the clean stack.", "A hole within 3.5 Å of the metal can take much of an electron from it. Its value is then that of this well-screened state, which lies up to about 1 eV under the poorly screened one, may hold only part of the line's intensity, and doesn't count in a mean line. That is so in LAK and PBEsol for Zr334 in the clean stack, and in r²SCAN, LAK and PBEsol for Zr334 with the defect."], "conventions": "A shift is positive where the binding energy is higher, and counts from a layer's mean line in the clean stack: N 1s and Ti 2p from that of the electrode and Zr 3d and O 1s from that of the orthorhombic Hf₀.₅Zr₀.₅O₂. A mean line is that of the layer's regular inner atoms, with their mean initial state and the mean screening of up to three of them. In the oxide they are those 3 to 5.5 Å from the metal, which screens them more than it would a thick film, and so unevenly that this zero is uncertain by a few tenths of an eV. A shift's initial-state part is that of the core's Kohn–Sham level in the ground state, and its final-state part is the rest, which comes from how the hole is screened. Each binding energy is calculated as a difference from the same line in a gas, and put on an absolute scale by the measured N 1s at 405.56 eV in NH₃ (as given in Huang, J. Chem. Theory Comput., 20, 7990, 2024), Ti 2p₃/₂ at 465.4 eV in TiCl₄ (as given in Kahk, Faraday Discuss., 236, 364, 2022) and O 1s at 539.9 eV in H₂O (as given in Huang, J. Chem. Theory Comput., 20, 7990, 2024). A shift uses no measured value. Bader charges are our DFT code's, in r²SCAN, without the hole. Atoms keep their numbers in the clean stack. A depth counts from the plane that divides two layers, which an interface's own atoms can lie on either side of. Added atoms follow the last. A change is an atom's binding energy with the defect, less its own in the clean stack. Places in Å count from the defect's centre, with z across the layers.", "mean_lines_of_the_clean_stack": [{"line": "Ti 2p", "layer": "electrode", "inner_atoms": 40, "of_which_a_hole_counts_in_the_mean": 1, "shift_eV": "the zero", "Ti 2p₃/₂ binding energy from the Fermi level, eV": {"r²SCAN": 455.15, "LAK": 455.02, "PBEsol": 455.59}, "standard_deviation_of_their_initial_state_shifts_in_PBEsol_eV": 0.03}, {"line": "N 1s", "layer": "electrode", "inner_atoms": 20, "of_which_a_hole_counts_in_the_mean": 1, "shift_eV": "the zero", "N 1s binding energy from the Fermi level, eV": {"r²SCAN": 396.98, "LAK": 396.9, "PBEsol": 397.24}, "standard_deviation_of_their_initial_state_shifts_in_PBEsol_eV": 0.02}, {"line": "Zr 3d", "layer": "orthorhombic Hf₀.₅Zr₀.₅O₂", "inner_atoms": 12, "of_which_a_hole_counts_in_the_mean": 0, "shift_eV": "the zero", "standard_deviation_of_their_initial_state_shifts_in_PBEsol_eV": 0.15}, {"line": "O 1s", "layer": "orthorhombic Hf₀.₅Zr₀.₅O₂", "inner_atoms": 49, "of_which_a_hole_counts_in_the_mean": 1, "shift_eV": "the zero", "O 1s binding energy from the Fermi level, eV": {"r²SCAN": 531.78, "LAK": 531.75, "PBEsol": 531.77}, "standard_deviation_of_their_initial_state_shifts_in_PBEsol_eV": 0.37, "part of the line that is screening by the other layers, in the continuum model, eV": -0.31}], "the_same_atoms_in_the_clean_stack": [{"atom": "Zr334", "place": "2.8 Å into the orthorhombic Hf₀.₅Zr₀.₅O₂ from the electrode's outer plane at interface 2", "bonds_angstrom": {"O322": 2.057, "O321": 2.09, "O371": 2.107, "O309": 2.142, "O345": 2.294, "O311": 2.323, "O347": 2.365}, "bader_charge": 2.65, "Zr 3d binding energy from the Fermi level, less that of gaseous ZrF₄ from the vacuum, eV": {"LAK": -8.93, "PBEsol": -8.89}}, {"atom": "Ti19", "place": "in the electrode's outer plane at interface 2", "bonds_angstrom": {"N37": 2.065, "N40": 2.073, "N36": 2.078, "O371": 2.124, "O348": 2.192, "O345": 2.332}, "bader_charge": 1.81, "Ti 2p shift, eV": {"r²SCAN": -0.04, "LAK": -0.06, "PBEsol": -0.02}, "parts_of_PBEsol's_shift_eV": {"initial_state": 0.19, "final_state": -0.21}, "Ti 2p₃/₂ binding energy from the Fermi level, eV": {"r²SCAN": 455.11, "LAK": 454.96, "PBEsol": 455.58}}, {"atom": "O345", "place": "1.4 Å outside the electrode's outer plane at interface 2", "bonds_angstrom": {"Ti20": 2.211, "Zr334": 2.294, "Zr343": 2.294, "Ti16": 2.308, "Ti19": 2.332}, "bader_charge": -1.44, "O 1s shift, eV": {"r²SCAN": -0.35, "LAK": -0.32, "PBEsol": -0.33}, "parts_of_PBEsol's_shift_eV": {"initial_state": 0.25, "final_state": -0.58}, "O 1s binding energy from the Fermi level, eV": {"r²SCAN": 531.43, "LAK": 531.43, "PBEsol": 531.44}}], "with_the_defect": [{"place": "1.4 Å outside the electrode's outer plane at interface 2", "new_bonds_angstrom": {"Ti16–N375": 2.14, "Ti19–N375": 2.29, "Ti20–N375": 2.0, "Zr333–O371": 2.17, "Zr334–N375": 2.39, "Zr341–O345": 2.06, "Zr342–O348": 2.71, "Zr343–N375": 2.16}, "broken_bonds_angstrom": {"Ti16–O345": 3.77, "Ti19–O348": 2.99, "Ti19–O371": 2.96, "Ti20–O345": 3.86, "Zr343–O345": 3.86}, "atoms_with_a_hole": [{"atom": "N375", "which": "added", "place": "1.4 Å outside the electrode's outer plane at interface 2", "bonds_angstrom": {"Ti20": 2.001, "Ti16": 2.135, "Zr343": 2.158, "Ti19": 2.292, "Zr334": 2.393}, "bader_charge": -1.74, "N 1s shift, eV": {"r²SCAN": -0.45, "LAK": -0.47, "PBEsol": -0.48}, "parts_of_PBEsol's_shift_eV": {"initial_state": -0.5, "final_state": 0.02}, "N 1s binding energy from the Fermi level, eV": {"r²SCAN": 396.53, "LAK": 396.43, "PBEsol": 396.76}}, {"atom": "Zr334", "which": "bonded to the added N", "place": "2.8 Å into the orthorhombic Hf₀.₅Zr₀.₅O₂ from the electrode's outer plane at interface 2", "bonds_angstrom": {"O345": 2.004, "O322": 2.096, "O309": 2.185, "O321": 2.215, "O371": 2.297, "N375": 2.393, "O311": 2.407, "O347": 2.534}, "bader_charge": 2.6, "Zr 3d binding energy from the Fermi level, less that of gaseous ZrF₄ from the vacuum, eV": {"r²SCAN": -9.32, "LAK": -9.28, "PBEsol": -9.22}, "its_gain_of_electrons_with_the_hole_in_r²SCAN": 0.77, "change_eV": {"LAK": -0.35, "PBEsol": -0.32}, "parts_of_PBEsol's_change_eV": {"initial_state": -0.58, "final_state": 0.26}}, {"atom": "Ti19", "which": "bonded to the added N", "place": "in the electrode's outer plane at interface 2", "bonds_angstrom": {"O345": 1.917, "N37": 2.003, "N40": 2.04, "N36": 2.175, "N375": 2.292}, "bader_charge": 1.78, "Ti 2p shift, eV": {"r²SCAN": -0.18, "LAK": -0.17, "PBEsol": -0.19}, "parts_of_PBEsol's_shift_eV": {"initial_state": -0.17, "final_state": -0.02}, "Ti 2p₃/₂ binding energy from the Fermi level, eV": {"r²SCAN": 454.98, "LAK": 454.85, "PBEsol": 455.4}, "change_eV": {"r²SCAN": -0.14, "LAK": -0.12, "PBEsol": -0.18}, "parts_of_PBEsol's_change_eV": {"initial_state": -0.37, "final_state": 0.19}}, {"atom": "O345", "which": "2.5 Å from the defect's centre", "place": "1.9 Å into the orthorhombic Hf₀.₅Zr₀.₅O₂ from the electrode's outer plane at interface 2", "bonds_angstrom": {"Ti19": 1.917, "Zr334": 2.004, "Zr341": 2.062}, "bond_angles_degrees": [104, 118, 136], "bader_charge": -1.26, "O 1s shift, eV": {"r²SCAN": -1.71, "LAK": -1.72, "PBEsol": -1.59}, "parts_of_PBEsol's_shift_eV": {"initial_state": -1.25, "final_state": -0.34}, "O 1s binding energy from the Fermi level, eV": {"r²SCAN": 530.07, "LAK": 530.03, "PBEsol": 530.18}, "its_gain_of_electrons_with_the_hole_in_r²SCAN": -0.01, "change_eV": {"r²SCAN": -1.36, "LAK": -1.4, "PBEsol": -1.26}, "parts_of_PBEsol's_change_eV": {"initial_state": -1.5, "final_state": 0.24}}], "near_atoms_angstrom": {"N375": [0.0, 0.0, 0.0], "Ti20": [1.48, 0.58, 1.22], "Ti16": [-1.59, 0.52, 1.32], "Zr343": [-0.97, 1.22, -1.49], "Ti19": [-0.09, -1.89, 1.3], "Zr334": [1.3, -1.42, -1.42], "O345": [-0.18, -2.44, -0.54], "N38": [-0.06, 1.48, 2.39], "O309": [-0.04, -0.43, -2.83], "O372": [-2.29, 1.88, 0.0], "O350": [-0.2, 2.94, -0.53], "O367": [2.15, 2.13, -0.16], "N40": [1.47, -1.17, 2.39], "O347": [3.07, -0.34, 0.04], "N37": [-1.62, -1.25, 2.42], "O368": [-3.23, -0.59, 0.2], "O321": [2.31, 0.26, -2.45]}, "PBEsol's initial-state changes of the near atoms' lines, with no hole, eV": {"Ti20 2p": 0.09, "Ti16 2p": 0.0, "Zr343 3d": -0.46, "Ti19 2p": -0.37, "Zr334 3d": -0.58, "O345 1s": -1.5, "N38 1s": -0.02, "O309 1s": -0.26, "O372 1s": -0.13, "O350 1s": -0.17, "O367 1s": -0.13, "N40 1s": 0.02, "O347 1s": -0.14, "N37 1s": -0.07, "O368 1s": -0.21, "O321 1s": -0.39}}], "agreement_of_the_functionals_on_the_changes": {"margin": 0.1, "all methods": {"on_each_atom's_sign": {"agree": 3, "disagree": 0}, "on_each_pair's_order": {"agree": 3, "disagree": 0}}, "PBEsol against LAK": {"on_each_atom's_sign": {"agree": 3, "disagree": 0}, "on_each_pair's_order": {"agree": 3, "disagree": 0}, "mean_difference": 0.0367, "mean_absolute_difference_as_percent_of_the_mean_size": 12.3, "mean_absolute_difference_in_changes_between_atoms_as_percent_of_their_mean_size": 15.6}, "r²SCAN against LAK": {"on_each_atom's_sign": {"agree": 2, "disagree": 0}, "on_each_pair's_order": {"agree": 1, "disagree": 0}, "mean_difference": 0.01, "mean_absolute_difference_as_percent_of_the_mean_size": 3.9, "mean_absolute_difference_in_changes_between_atoms_as_percent_of_their_mean_size": 4.7}}, "median minutes for one hole on 32 CPUs, with each functional starting from the last one's orbitals": {"PBEsol": 22.3, "r²SCAN": 19.7, "LAK": 20.0}, "run_times": ["single points of the ground state in VASP, in PBEsol, then r²SCAN, then LAK, 2 runs (374 to 375 atoms): 4,543 to 4,559 s each on 32 vCPUs (AMD EPYC).", "single points with a core hole in VASP, in PBEsol, then r²SCAN, then LAK, 15 runs (374 to 375 atoms): 2,725 to 10,112 s each on 32 vCPUs (AMD EPYC, Intel Xeon)."]}